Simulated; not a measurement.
{"pair": "Ti–Ru", "atomic_numbers": [22, 44], "series": ["Short-range repulsion between Ti and another atom", "Short-range repulsion between Ru and another atom"], "about": "The energy of two neutral atoms as they're pushed together, over that of the separate atoms in the same method. It sets how an ion scatters and slows in plasma etching, sputtering and implantation. Each value is that of the lowest electronic state found with the nuclei at rest. A real collision can be too fast to stay in that state, and can eject electrons, and in a solid the neighbours change the last few eV.", "method": "All-electron calculations in PySCF, spin-unrestricted, with scalar relativity (spin-free X2C), Gaussian nuclei, density fitting and no spin–orbit coupling. The basis is Dyall's uncontracted all-electron triple-zeta one, to which we added even-tempered diffuse functions, and d and f functions in its gaps. It has no counterpoise correction. Of the functionals, r²SCAN is the main one, and only ωB97M-V has a term for dispersion.", "search": "At each distance r²SCAN searched the spins and the numbers of filled σ, π, δ and φ orbitals, in the like double-zeta basis, with real orbitals and the symmetry C2v. It moved one electron at a time, tried the neighbouring distances' configurations and orbitals, and tried opposite spins on the two atoms. The other methods ranked up to twelve of its configurations within 2 eV of its lowest, in that basis. Its own lowest few and each of theirs were then run in the triple-zeta basis, where each method gives its lowest. They all start from r²SCAN's orbitals, so they can miss a state that it puts higher or lacks, as where Hartree–Fock would part the two spins further, or slide into another of the same symmetry. No solution's stability was tested, so one may be a saddle point, and too high. For each free atom, up to eight within 2 eV were run in every method. A d-block atom was also run from every high-spin filling of its s and d orbitals, and of their hybrids. Under about 100 eV, Hartree–Fock then made a like search of its own for the pair, and gives the lower of its two results. MP2 and CCSD(T) weren't run on that search's states.", "correlated_methods": "CCSD(T) is unrestricted MP2 in the triple-zeta basis, plus the difference between CCSD(T) and MP2 in the double-zeta one, without its highest empty orbitals. For the pair it's the lowest over the configurations that are lowest in r²SCAN, ωB97M-V or MP2. A run with an amplitude over 0.6 has broken down, and isn't counted, for the pair or for an atom. CCSD(T) also needs the same Hartree–Fock determinant in both bases. So under 100 eV it isn't given where a jump in the difference between their MP2 correlation energies suggests otherwise, as at about 0.2% of points. MP2 and CCSD(T) correlate the outer 28 of the 66 electrons, and are given only at distances where a gap still lies between those and the rest. In MP2 tests of four heavy pairs that freeze shallow shells, that raised the repulsion by up to 4% at 20 to 110 eV, and by up to 16% at a few eV.", "formulas": "ZBL, Kr–C and Molière aren't calculations of this pair. They're the general screened Coulomb formulas that simulators of sputtering and implantation use, with the last two on Firsov's screening length, as in SDTrimSP's manual (Mutzke et al., report IPP 2019-02).", "numerical_checks": "A sample of 89 pairs was searched again, about twice as widely. Atoms with open d shells are the hardest to search, and there is one such atom in 39 of those pairs, and two in 14. Of the sample's 1845 distances, the second search was over 0.05 eV lower at 5 (at worst by 0.08 eV, for Mg–La at 2.2 Å, or 4% of its energy of 2.11 eV), and the first at 4 (at worst by 0.12 eV, for Br–Zr at 2 Å, or 7.1% of its energy of -1.67 eV). At 24 test geometries of 12 pairs, a much finer grid, exact integrals on the same density, and dropping fewer nearly dependent functions each moved r²SCAN's repulsion by at most 0.004 eV, and at most 0.7%.", "lab_check": "This sort of pair hasn't been checked against measurements, which we have only for pairs of noble gases. Pairs of noble gases missed our check against 26 curves of 14 pairs, which were fitted to the scattering of fast beams between 1954 and 1974, and mostly come from one review (Leonas, Sov. Phys. Usp. 15, 266 (1973)). At the middles of those curves, from 0.4 to 78 eV, r²SCAN's closest approach is off by a mean 5.4% (the mark was 5%, the signed mean is +3.7% and the worst 13%), CCSD(T)'s by 5.4% and the ZBL formula's by 9.7%. In its changes between pairs, of a mean 0.61 Å, r²SCAN is off by 21% (the mark was a third), with the right sign in 219 of the 222 over 0.1 Å.", "doubts": ["CCSD(T) puts the free Ti atom's configuration that is lowest in r²SCAN 0.9 eV over another. So the two methods' curves end in unlike atoms, and r²SCAN's last few eV are less sure, as are the formulas' errors against them.", "Some of these results are doubtful; see the notes after them."], "free_atoms_in_r²SCAN": {"Ti": {"spin": 4, "highest_filled_level_eV": -2.77, "spin_in_other_methods": {"PBE0": 2, "ωB97M-V": 2, "Hartree–Fock": 2, "MP2": 2, "CCSD(T)": 2}}, "Ru": {"spin": 4, "highest_filled_level_eV": -4.29}}, "energies_eV": [{"distance_Å": 0.25, "r²SCAN": 9977.5, "LDA": 9953.4, "PBE0": 9972.1, "ωB97M-V": 9977.2, "Hartree–Fock": 9988.9, "ZBL": 10091.3, "Kr–C": 9907.6, "Molière": 9919.3}, {"distance_Å": 0.3, "r²SCAN": 6635.6, "LDA": 6614.4, "PBE0": 6632.3, "ωB97M-V": 6636.4, "Hartree–Fock": 6652.0, "MP2": 6643.5, "CCSD(T)": 6645.8, "ZBL": 6540.9, "Kr–C": 6464.0, "Molière": 6703.2}, {"distance_Å": 0.35, "r²SCAN": 4438.1, "LDA": 4421.4, "PBE0": 4435.4, "ωB97M-V": 4438.5, "Hartree–Fock": 4448.7, "MP2": 4441.8, "CCSD(T)": 4443.8, "ZBL": 4425.5, "Kr–C": 4391.8, "Molière": 4740.4}, {"distance_Å": 0.4, "r²SCAN": 3090.4, "LDA": 3077.0, "PBE0": 3088.7, "ωB97M-V": 3091.0, "Hartree–Fock": 3100.1, "MP2": 3092.8, "CCSD(T)": 3095.1, "ZBL": 3096.3, "Kr–C": 3077.9, "Molière": 3461.3}, {"distance_Å": 0.45, "r²SCAN": 2222.2, "LDA": 2210.3, "PBE0": 2220.8, "ωB97M-V": 2222.6, "Hartree–Fock": 2231.4, "MP2": 2223.7, "CCSD(T)": 2226.0, "ZBL": 2225.5, "Kr–C": 2211.3, "Molière": 2586.3}, {"distance_Å": 0.5, "r²SCAN": 1634.0, "LDA": 1623.3, "PBE0": 1632.8, "ωB97M-V": 1634.6, "Hartree–Fock": 1642.0, "MP2": 1635.6, "CCSD(T)": 1637.6, "ZBL": 1635.3, "Kr–C": 1621.8, "Molière": 1965.6}, {"distance_Å": 0.6, "r²SCAN": 931.0, "LDA": 922.9, "PBE0": 930.1, "ωB97M-V": 931.6, "Hartree–Fock": 937.8, "MP2": 932.0, "CCSD(T)": 933.7, "ZBL": 929.9, "Kr–C": 916.9, "Molière": 1177.0}, {"distance_Å": 0.7, "r²SCAN": 525.1, "LDA": 518.1, "PBE0": 524.2, "ωB97M-V": 525.2, "Hartree–Fock": 531.9, "MP2": 523.9, "CCSD(T)": 526.4, "ZBL": 557.1, "Kr–C": 546.0, "Molière": 728.3}, {"distance_Å": 0.8, "r²SCAN": 293.4, "LDA": 287.8, "PBE0": 292.8, "ωB97M-V": 293.5, "Hartree–Fock": 299.6, "MP2": 291.7, "CCSD(T)": 294.3, "ZBL": 347.0, "Kr–C": 338.1, "Molière": 460.9}, {"distance_Å": 0.9, "r²SCAN": 167.3, "LDA": 162.6, "PBE0": 166.9, "ωB97M-V": 167.5, "Hartree–Fock": 173.7, "MP2": 165.4, "CCSD(T)": 168.0, "ZBL": 222.7, "Kr–C": 215.5, "Molière": 296.5}, {"distance_Å": 1.0, "r²SCAN": 96.52, "LDA": 92.28, "PBE0": 96.32, "ωB97M-V": 96.9, "Hartree–Fock": 103.3, "MP2": 94.31, "CCSD(T)": 97.21, "ZBL": 146.5, "Kr–C": 140.5, "Molière": 193.2}, {"distance_Å": 1.1, "r²SCAN": 54.93, "LDA": 50.93, "PBE0": 54.88, "ωB97M-V": 55.46, "Hartree–Fock": 62.21, "MP2": 52.27, "CCSD(T)": 55.5, "ZBL": 98.4, "Kr–C": 93.22, "Molière": 127.2}, {"distance_Å": 1.2, "r²SCAN": 29.63, "LDA": 25.75, "PBE0": 29.7, "ωB97M-V": 30.29, "Hartree–Fock": 37.2, "MP2": 26.39, "CCSD(T)": 30.03, "ZBL": 67.34, "Kr–C": 62.66, "Molière": 84.4}, {"distance_Å": 1.3, "r²SCAN": 14.13, "LDA": 10.34, "PBE0": 14.36, "ωB97M-V": 14.94, "Hartree–Fock": 21.99, "MP2": 11.15, "CCSD(T)": 14.46, "ZBL": 46.85, "Kr–C": 42.56, "Molière": 56.41}, {"distance_Å": 1.4, "r²SCAN": 4.855, "LDA": 1.153, "PBE0": 5.235, "ωB97M-V": 5.824, "Hartree–Fock": 13.08, "MP2": 1.437, "CCSD(T)": 5.077, "ZBL": 33.11, "Kr–C": 29.15, "Molière": 37.92}, {"distance_Å": 1.5, "r²SCAN": -0.453, "LDA": -4.077, "PBE0": 0.069, "ωB97M-V": 0.67, "Hartree–Fock": 8.201, "MP2": -4.262, "CCSD(T)": -0.301, "ZBL": 23.72, "Kr–C": 20.1, "Molière": 25.63}, {"distance_Å": 1.6, "r²SCAN": -3.277, "LDA": -6.832, "PBE0": -2.632, "ωB97M-V": -2.017, "Hartree–Fock": 5.807, "MP2": -8.183, "CCSD(T)": -3.35, "ZBL": 17.22, "Kr–C": 13.94, "Molière": 17.4}], "closest_approach": {"about": "The turning point of a head-on collision with that energy in the centre-of-mass frame, by interpolating each method's energies.", "values": [{"energy_eV": 1, "distance_Å": {"r²SCAN": 1.466, "LDA": 1.402, "PBE0": 1.477, "ωB97M-V": 1.491, "MP2": 1.406, "CCSD(T)": 1.47, "ZBL": 2.657, "Kr–C": 2.35, "Molière": 2.364}, "formulas'_errors_in_%_of_r²SCAN's_distance": {"ZBL": 81.2, "Kr–C": 60.3, "Molière": 61.2}, "of_the_methods_but_Hartree–Fock": {"spread_in_%_of_r²SCAN's_distance": 6.1, "against_ZBL": "all stop the atoms closer together"}}, {"energy_eV": 3, "distance_Å": {"r²SCAN": 1.429, "LDA": 1.375, "PBE0": 1.436, "ωB97M-V": 1.447, "MP2": 1.38, "CCSD(T)": 1.432, "ZBL": 2.215, "Kr–C": 2.032, "Molière": 2.065}, "formulas'_errors_in_%_of_r²SCAN's_distance": {"ZBL": 55.0, "Kr–C": 42.2, "Molière": 44.6}, "of_the_methods_but_Hartree–Fock": {"spread_in_%_of_r²SCAN's_distance": 5.1, "against_ZBL": "all stop the atoms closer together"}}, {"energy_eV": 10, "distance_Å": {"r²SCAN": 1.338, "LDA": 1.303, "PBE0": 1.341, "ωB97M-V": 1.347, "Hartree–Fock": 1.455, "MP2": 1.31, "CCSD(T)": 1.341, "ZBL": 1.779, "Kr–C": 1.692, "Molière": 1.745}, "formulas'_errors_in_%_of_r²SCAN's_distance": {"ZBL": 32.9, "Kr–C": 26.4, "Molière": 30.4}, "of_the_methods_but_Hartree–Fock": {"spread_in_%_of_r²SCAN's_distance": 3.3, "against_ZBL": "all stop the atoms closer together"}}, {"energy_eV": 30, "distance_Å": {"r²SCAN": 1.198, "LDA": 1.179, "PBE0": 1.198, "ωB97M-V": 1.201, "Hartree–Fock": 1.241, "MP2": 1.182, "CCSD(T)": 1.2, "ZBL": 1.429, "Kr–C": 1.392, "Molière": 1.46}, "formulas'_errors_in_%_of_r²SCAN's_distance": {"ZBL": 19.3, "Kr–C": 16.2, "Molière": 21.8}, "of_the_methods_but_Hartree–Fock": {"spread_in_%_of_r²SCAN's_distance": 1.9, "against_ZBL": "all stop the atoms closer together"}}, {"energy_eV": 100, "distance_Å": {"r²SCAN": 0.994, "LDA": 0.986, "PBE0": 0.993, "ωB97M-V": 0.994, "Hartree–Fock": 1.006, "MP2": 0.99, "CCSD(T)": 0.995, "ZBL": 1.096, "Kr–C": 1.083, "Molière": 1.158}, "formulas'_errors_in_%_of_r²SCAN's_distance": {"ZBL": 10.3, "Kr–C": 9.0, "Molière": 16.6}, "of_the_methods_but_Hartree–Fock": {"spread_in_%_of_r²SCAN's_distance": 0.9, "against_ZBL": "all stop the atoms closer together"}}, {"energy_eV": 300, "distance_Å": {"r²SCAN": 0.796, "LDA": 0.793, "PBE0": 0.796, "ωB97M-V": 0.796, "Hartree–Fock": 0.8, "MP2": 0.795, "CCSD(T)": 0.797, "ZBL": 0.832, "Kr–C": 0.826, "Molière": 0.897}, "formulas'_errors_in_%_of_r²SCAN's_distance": {"ZBL": 4.5, "Kr–C": 3.8, "Molière": 12.7}, "of_the_methods_but_Hartree–Fock": {"spread_in_%_of_r²SCAN's_distance": 0.5, "against_ZBL": "all stop the atoms closer together"}}, {"energy_eV": 1000, "distance_Å": {"r²SCAN": 0.587, "LDA": 0.586, "PBE0": 0.587, "ωB97M-V": 0.587, "Hartree–Fock": 0.588, "MP2": 0.587, "CCSD(T)": 0.588, "ZBL": 0.587, "Kr–C": 0.584, "Molière": 0.633}, "formulas'_errors_in_%_of_r²SCAN's_distance": {"ZBL": -0.1, "Kr–C": -0.5, "Molière": 7.9}, "of_the_methods_but_Hartree–Fock": {"spread_in_%_of_r²SCAN's_distance": 0.3, "against_ZBL": "they disagree on the sign"}}, {"energy_eV": 3000, "distance_Å": {"r²SCAN": 0.4043, "LDA": 0.4037, "PBE0": 0.4042, "ωB97M-V": 0.4044, "Hartree–Fock": 0.4048, "MP2": 0.4044, "CCSD(T)": 0.4046, "ZBL": 0.4046, "Kr–C": 0.4038, "Molière": 0.4241}, "formulas'_errors_in_%_of_r²SCAN's_distance": {"ZBL": 0.1, "Kr–C": -0.1, "Molière": 4.9}, "of_the_methods_but_Hartree–Fock": {"spread_in_%_of_r²SCAN's_distance": 0.2, "against_ZBL": "all stop the atoms closer together"}}]}, "momentum_transfer_cross_section": {"about": "The classical scattering integral of 1 − cos θ over the impact area, at that energy in the centre-of-mass frame, by our own quadrature. A calculated curve counts only where it's positive, so the pair's attraction is left out. The nuclear stopping is the energy that the moving atom loses to one at rest, integrated over the impact area, and so is that area times half its loss in a head-on collision. It's for the elements' mean masses, and leaves out electronic stopping.", "values": [{"energy_eV": 100, "area_Å²": {"r²SCAN": 3.54, "LDA": 3.48, "PBE0": 3.54, "ωB97M-V": 3.55, "MP2": 3.51, "CCSD(T)": 3.55, "ZBL": 4.43, "Kr–C": 4.31, "Molière": 4.86}, "formulas'_errors_in_%_of_r²SCAN's_area": {"ZBL": 25.1, "Kr–C": 21.6, "Molière": 37.2}, "nuclear_stopping": {"Ti on Ru": {"energy_in_the_laboratory_eV": 147, "eV_Å²": {"r²SCAN": 228.0, "ZBL": 285.0}}, "Ru on Ti": {"energy_in_the_laboratory_eV": 311, "eV_Å²": {"r²SCAN": 481.0, "ZBL": 602.0}}}}, {"energy_eV": 300, "area_Å²": {"r²SCAN": 2.34, "LDA": 2.32, "PBE0": 2.33, "ωB97M-V": 2.34, "MP2": 2.33, "CCSD(T)": 2.34, "ZBL": 2.63, "Kr–C": 2.59, "Molière": 3.03}, "formulas'_errors_in_%_of_r²SCAN's_area": {"ZBL": 12.5, "Kr–C": 10.8, "Molière": 29.5}, "nuclear_stopping": {"Ti on Ru": {"energy_in_the_laboratory_eV": 442, "eV_Å²": {"r²SCAN": 451.0, "ZBL": 507.0}}, "Ru on Ti": {"energy_in_the_laboratory_eV": 933, "eV_Å²": {"r²SCAN": 952.0, "ZBL": 1070.0}}}}, {"energy_eV": 1000, "area_Å²": {"r²SCAN": 1.34, "LDA": 1.33, "PBE0": 1.34, "ωB97M-V": 1.34, "MP2": 1.34, "CCSD(T)": 1.34, "ZBL": 1.36, "Kr–C": 1.35, "Molière": 1.6}, "formulas'_errors_in_%_of_r²SCAN's_area": {"ZBL": 1.7, "Kr–C": 0.8, "Molière": 19.5}, "nuclear_stopping": {"Ti on Ru": {"energy_in_the_laboratory_eV": 1474, "eV_Å²": {"r²SCAN": 861.0, "ZBL": 876.0}}, "Ru on Ti": {"energy_in_the_laboratory_eV": 3111, "eV_Å²": {"r²SCAN": 1820.0, "ZBL": 1850.0}}}}, {"energy_eV": 3000, "area_Å²": {"r²SCAN": 0.684, "LDA": 0.681, "PBE0": 0.684, "ωB97M-V": 0.684, "MP2": 0.685, "CCSD(T)": 0.685, "ZBL": 0.679, "Kr–C": 0.676, "Molière": 0.774}, "formulas'_errors_in_%_of_r²SCAN's_area": {"ZBL": -0.7, "Kr–C": -1.2, "Molière": 13.2}, "nuclear_stopping": {"Ti on Ru": {"energy_in_the_laboratory_eV": 4421, "eV_Å²": {"r²SCAN": 1320.0, "ZBL": 1310.0}}, "Ru on Ti": {"energy_in_the_laboratory_eV": 9334, "eV_Å²": {"r²SCAN": 2780.0, "ZBL": 2770.0}}}}]}, "electronic_states": {"about": "In r²SCAN. The screening is the energy as a share of the bare nuclei's repulsion. The spin is the excess of electrons with one spin over those with the other, or 2S. Where S² is well over S(S + 1), the determinant mixes several spin states, and its spin needn't be the true ground state's. Other methods' spins are given where their lowest configuration's differs. A dipole is positive if the second atom's end is. The next configuration's energy is over the lowest's, and is given only where one that was run lies within 1 eV. It has to differ in its numbers of σ, π, δ or φ electrons, or of doubly filled orbitals.", "values": [{"distance_Å": 0.25, "screening": 0.179, "electrons": "26 σ, 28 π, 12 δ", "spin": 0, "S²": 0.0, "highest_filled_level_eV": -7.36, "dipole_D": 2.87, "starts_tried": 5}, {"distance_Å": 0.3, "screening": 0.143, "electrons": "27 σ, 27 π, 12 δ", "spin": 2, "S²": 2.01, "highest_filled_level_eV": -5.9, "dipole_D": 0.63, "spin_in_other_methods": {"LDA": 0, "MP2": 0, "CCSD(T)": 0}, "next_configuration_eV": 0.13, "starts_tried": 16}, {"distance_Å": 0.35, "screening": 0.111, "electrons": "27 σ, 27 π, 12 δ", "spin": 2, "S²": 2.01, "highest_filled_level_eV": -5.88, "dipole_D": -0.19, "spin_in_other_methods": {"LDA": 0, "MP2": 0, "CCSD(T)": 0}, "next_configuration_eV": 0.12, "starts_tried": 16}, {"distance_Å": 0.4, "screening": 0.0887, "electrons": "27 σ, 28 π, 11 δ", "spin": 2, "S²": 2.01, "highest_filled_level_eV": -4.92, "dipole_D": -1.77, "next_configuration_eV": 0.66, "starts_tried": 19}, {"distance_Å": 0.45, "screening": 0.0717, "electrons": "28 σ, 28 π, 10 δ", "spin": 0, "S²": 1.01, "highest_filled_level_eV": -4.06, "dipole_D": -3.94, "spin_in_other_methods": {"LDA": 2, "PBE0": 2, "ωB97M-V": 2, "Hartree–Fock": 2, "MP2": 2, "CCSD(T)": 2}, "next_configuration_eV": 0.91, "starts_tried": 21}, {"distance_Å": 0.5, "screening": 0.0586, "electrons": "28 σ, 28 π, 10 δ", "spin": 0, "S²": 1.01, "highest_filled_level_eV": -2.03, "dipole_D": -4.84, "spin_in_other_methods": {"LDA": 2, "PBE0": 2, "ωB97M-V": 2, "Hartree–Fock": 2, "MP2": 2, "CCSD(T)": 2}, "next_configuration_eV": 0.63, "starts_tried": 20}, {"distance_Å": 0.6, "screening": 0.0401, "electrons": "28 σ, 30 π, 8 δ", "spin": 2, "S²": 2.01, "highest_filled_level_eV": -3.13, "dipole_D": -1.97, "next_configuration_eV": 0.36, "starts_tried": 18}, {"distance_Å": 0.7, "screening": 0.0264, "electrons": "30 σ, 28 π, 8 δ", "spin": 0, "S²": 0.0, "highest_filled_level_eV": -3.79, "dipole_D": -1.76, "starts_tried": 12}, {"distance_Å": 0.8, "screening": 0.0168, "electrons": "30 σ, 28 π, 8 δ", "spin": 0, "S²": 0.0, "highest_filled_level_eV": -4.0, "dipole_D": -1.81, "starts_tried": 10}, {"distance_Å": 0.9, "screening": 0.0108, "electrons": "30 σ, 28 π, 8 δ", "spin": 0, "S²": 0.0, "highest_filled_level_eV": -3.87, "dipole_D": -2.53, "starts_tried": 8}, {"distance_Å": 1.0, "screening": 0.00692, "electrons": "30 σ, 28 π, 8 δ", "spin": 0, "S²": 0.0, "highest_filled_level_eV": -3.73, "dipole_D": -3.08, "starts_tried": 8}, {"distance_Å": 1.1, "screening": 0.00433, "electrons": "30 σ, 28 π, 8 δ", "spin": 0, "S²": 0.0, "highest_filled_level_eV": -3.65, "dipole_D": -3.17, "starts_tried": 8}, {"distance_Å": 1.2, "screening": 0.00255, "electrons": "30 σ, 28 π, 8 δ", "spin": 0, "S²": 0.0, "highest_filled_level_eV": -3.66, "dipole_D": -2.87, "next_configuration_eV": 0.99, "starts_tried": 12}, {"distance_Å": 1.3, "screening": 0.00132, "electrons": "30 σ, 28 π, 8 δ", "spin": 0, "S²": 0.13, "highest_filled_level_eV": -3.71, "dipole_D": -2.14, "next_configuration_eV": 0.86, "starts_tried": 20}, {"distance_Å": 1.4, "screening": 0.000488, "electrons": "30 σ, 28 π, 8 δ", "spin": 0, "S²": 0.16, "highest_filled_level_eV": -3.84, "dipole_D": -1.72, "next_configuration_eV": 0.86, "starts_tried": 20}, {"distance_Å": 1.5, "screening": -4.88e-05, "electrons": "30 σ, 28 π, 8 δ", "spin": 0, "S²": 0.13, "highest_filled_level_eV": -4.0, "dipole_D": -1.5, "next_configuration_eV": 0.95, "starts_tried": 20}, {"distance_Å": 1.6, "screening": -0.000376, "electrons": "30 σ, 28 π, 8 δ", "spin": 0, "S²": 0.0, "highest_filled_level_eV": -4.15, "dipole_D": -1.38, "starts_tried": 25}]}, "convergence_with_the_basis": [{"distance_Å": 0.4, "r²SCAN_eV": {"double_zeta": 3121.7, "triple_zeta": 3090.4, "quadruple_zeta": 3086.7}, "triple_over_quadruple_in_%": 0.1}, {"distance_Å": 0.8, "r²SCAN_eV": {"double_zeta": 299.7, "triple_zeta": 293.4, "quadruple_zeta": 292.3}, "triple_over_quadruple_in_%": 0.4}, {"distance_Å": 1.2, "r²SCAN_eV": {"double_zeta": 30.67, "triple_zeta": 29.63, "quadruple_zeta": 29.41}, "triple_over_quadruple_in_%": 0.7}, {"distance_Å": 1.4, "r²SCAN_eV": {"double_zeta": 5.111, "triple_zeta": 4.855, "quadruple_zeta": 4.822}, "triple_over_quadruple_in_%": 0.7}], "against_VASP": {"about": "How close VASP's PAW files can come. These are other runs than those above: r²SCAN without spin and with Fermi smearing of 0.3 eV, for the pair and its atoms, so that both codes treat spin and occupations alike. The values are free energies. VASP had its PBE-made files, a cubic box of 11 Å and the stated cutoff. Its error is against PySCF with all electrons, and includes those of its frozen cores, its overlapping spheres, its cutoff and its box, and that of PySCF's basis. The box's reached 3.5% in tests with Cs, at 3 eV. VASP's error is given as a percentage only where the all-electron repulsion is over 3 eV. A null is a run that didn't converge or finish, as VASP's may not where its spheres overlap far.", "values": [{"distance_Å": 0.9, "all_electrons_eV": 164.9, "VASP_eV": {"Ti and Ru at 400 eV": 50.43, "Ti_pv and Ru_pv at 400 eV": 184.1, "Ti_sv_GW and Ru_sv_GW at 900 eV": 205.0}, "error_in_%": {"Ti and Ru at 400 eV": -69.4, "Ti_pv and Ru_pv at 400 eV": 11.7, "Ti_sv_GW and Ru_sv_GW at 900 eV": 24.3}}, {"distance_Å": 1.0, "all_electrons_eV": 94.08, "VASP_eV": {"Ti and Ru at 400 eV": 28.99, "Ti_pv and Ru_pv at 400 eV": 110.0, "Ti_sv_GW and Ru_sv_GW at 900 eV": 113.2}, "error_in_%": {"Ti and Ru at 400 eV": -69.2, "Ti_pv and Ru_pv at 400 eV": 16.9, "Ti_sv_GW and Ru_sv_GW at 900 eV": 20.3}}, {"distance_Å": 1.1, "all_electrons_eV": 52.47, "VASP_eV": {"Ti and Ru at 400 eV": 14.93, "Ti_pv and Ru_pv at 400 eV": 62.2, "Ti_sv_GW and Ru_sv_GW at 900 eV": 60.27}, "error_in_%": {"Ti and Ru at 400 eV": -71.6, "Ti_pv and Ru_pv at 400 eV": 18.5, "Ti_sv_GW and Ru_sv_GW at 900 eV": 14.9}}, {"distance_Å": 1.2, "all_electrons_eV": 27.16, "VASP_eV": {"Ti and Ru at 400 eV": 6.222, "Ti_pv and Ru_pv at 400 eV": 32.83, "Ti_sv_GW and Ru_sv_GW at 900 eV": 30.25}, "error_in_%": {"Ti and Ru at 400 eV": -77.1, "Ti_pv and Ru_pv at 400 eV": 20.9, "Ti_sv_GW and Ru_sv_GW at 900 eV": 11.4}}, {"distance_Å": 1.3, "all_electrons_eV": 11.67, "VASP_eV": {"Ti and Ru at 400 eV": 0.867, "Ti_pv and Ru_pv at 400 eV": 15.55, "Ti_sv_GW and Ru_sv_GW at 900 eV": 12.88}, "error_in_%": {"Ti and Ru at 400 eV": -92.6, "Ti_pv and Ru_pv at 400 eV": 33.3, "Ti_sv_GW and Ru_sv_GW at 900 eV": 10.4}}, {"distance_Å": 1.4, "all_electrons_eV": 2.401, "VASP_eV": {"Ti and Ru at 400 eV": -2.628, "Ti_pv and Ru_pv at 400 eV": 5.477, "Ti_sv_GW and Ru_sv_GW at 900 eV": 2.794}}, {"distance_Å": 1.5, "all_electrons_eV": -2.898, "VASP_eV": {"Ti and Ru at 400 eV": -5.037, "Ti_pv and Ru_pv at 400 eV": -0.442, "Ti_sv_GW and Ru_sv_GW at 900 eV": -2.815}}, {"distance_Å": 1.6, "all_electrons_eV": -5.715, "VASP_eV": {"Ti and Ru at 400 eV": -6.588, "Ti_pv and Ru_pv at 400 eV": -3.898, "Ti_sv_GW and Ru_sv_GW at 900 eV": -5.713}}, {"distance_Å": 1.8, "all_electrons_eV": -7.418, "VASP_eV": {"Ti and Ru at 400 eV": -7.641, "Ti_pv and Ru_pv at 400 eV": -6.7, "Ti_sv_GW and Ru_sv_GW at 900 eV": -7.423}}, {"distance_Å": 2.0, "all_electrons_eV": -6.919, "VASP_eV": {"Ti and Ru at 400 eV": -7.075, "Ti_pv and Ru_pv at 400 eV": -6.727, "Ti_sv_GW and Ru_sv_GW at 900 eV": -6.92}}, {"distance_Å": 2.2, "all_electrons_eV": -5.817, "VASP_eV": {"Ti and Ru at 400 eV": -5.919, "Ti_pv and Ru_pv at 400 eV": -5.764, "Ti_sv_GW and Ru_sv_GW at 900 eV": -5.815}}]}, "notes_on_the_results": {"doubts": ["At 1.3, 1.4, 1.5 Å a coupled-cluster amplitude is over 0.25, so one determinant describes the pair poorly, and MP2 and CCSD(T) are less sure there.", "At 1.2, 1.3, 1.4, 1.5, 1.6 Å MP2 is over 1.5 eV and over 10% from CCSD(T), so its second order isn't enough there."]}, "run_times": ["a free atom's levels in PySCF, in r²SCAN and then Hartree–Fock, to choose its frozen core, 2 runs (1 atoms): 5 to 31 s each on 16 vCPUs (AMD EPYC).", "all-electron runs of a free atom in PySCF: a search of its configurations in r²SCAN, and then LDA, PBE0, ωB97M-V, Hartree–Fock, MP2 and CCSD(T), 2 runs (1 atoms): 129 to 135 s each on 16 vCPUs (AMD EPYC).", "all-electron runs of the pair at each distance in PySCF: a search of its configurations in r²SCAN, and then LDA, PBE0, ωB97M-V, Hartree–Fock, MP2 and CCSD(T) (2 atoms): 6,804 s on 32 vCPUs (AMD EPYC).", "a search of the pair's configurations, in all-electron Hartree–Fock in PySCF (2 atoms): 2,084 s on 16 vCPUs (AMD EPYC).", "all-electron runs of a free atom in PySCF, from each high-spin filling of its s and d orbitals: r²SCAN, LDA, PBE0, ωB97M-V, Hartree–Fock, MP2 and CCSD(T), 2 runs (1 atoms): 83 to 512 s each on 16 vCPUs (AMD EPYC, Intel Xeon).", "all-electron r²SCAN single points without spin in PySCF, of the pair and its atoms (2 atoms): 272 s on 16 vCPUs (Intel Xeon)."]}